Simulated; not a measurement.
{"formula": "Fr5HBr4", "space_group": "I4/mmm", "property": "spin–orbit splittings at the band edges", "method": {"name": "r²SCAN with spin–orbit coupling", "program": "dft", "known_error": "In our tests on 11 semiconductors with no atom heavier than tellurium, r²SCAN's split-off energies were typically 5% under the measured ones (in Carrier and Wei, arXiv:cond-mat/0403409), while its gaps are usually too narrow, and its spin splittings have had only one test against measurement (Sakano et al., arXiv:1205.3005)."}, "notes": ["The bands, and so the gap, were made self-consistent with spin–orbit coupling, with no atom moved.", "The crystal has an inversion, which with time reversal keeps every level twofold, so no band's spins are split.", "Coordinates of k are in the reciprocal axes of the conventional cell.", "The remaining notes are on the crystal's structure and ground state.", "Nearly all the compounds of Fr from which the hull is built are copies of like elements' compounds, so a missing competing phase is likelier than usual.", "The gap in r²SCAN+rVV10 is typically 20 to 30% too narrow, by our tests."], "structure": {"cell": {"a": 5.152, "c": 36.022}, "sites": [["Fr", "2a", 0, 0, 0], ["Fr", "4e", 0, 0, 0.2006], ["Fr", "4e", 0, 0, 0.407], ["H", "2b", 0, 0, 0.5], ["Br", "4e", 0, 0, 0.0994], ["Br", "4e", 0, 0, 0.3036]], "relaxed_in": "r²SCAN+rVV10", "starting_structure": "a guess, made by putting other elements into another crystal's structure, with its cell estimated from like compounds, by learned potentials and a fit to DFT's volumes"}, "values": {"r²SCAN_gap_without_the_coupling_eV": 2.87, "r²SCAN_gap_with_the_coupling_eV": 2.85, "valence_top_at": "near k = (0.5, 0, 0.48)", "conduction_bottom_at": "zone-boundary point k = (0, 0, 1)", "valence_spin_splitting_meV": 0, "valence_spin_splitting_coefficient_α_eV_Å": 0, "conduction_spin_splitting_meV": 0, "conduction_spin_splitting_coefficient_α_eV_Å": 0}, "ground_state": {"method": "r²SCAN+rVV10", "program": "dft", "energy_above_hull_meV_per_atom": 66, "magnetic_order": "none"}, "notes_on_the_results": {"notes": ["Without the coupling, neither edge is a threefold level that lies clear of the other bands, so no split-off energy is given."]}, "run_times": {"this_property": ["r²SCAN single point, 2 runs (10 atoms): 13 s (25 k-points) and 22 s (81 k-points) on 4 vCPUs (Intel Xeon).", "r²SCAN single point with band energies, 2 runs (10 atoms, 25 k-points): 32 s (bands at 16 k-points) and 35 s (bands at 30 k-points) on 4 vCPUs (Intel Xeon).", "r²SCAN+SOC single point with band energies (10 atoms, 25 k-points, with a search for the band edges over many further k-points): 4.4 min on 16 vCPUs (Intel Xeon).", "Together these used 77 vCPU-minutes."]}}